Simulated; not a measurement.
{"formula": "CaScGa3", "space_group": "Cmcm", "property": "plasma frequency and Fermi velocity", "method": {"name": "r²SCAN", "program": "The DFT code and BoltzTraP2 26.3.1", "known_error": "In our tests on 28 metals, its plasma frequencies missed the measured ones by 13% in the median and were mostly too high, most of all in the magnets Fe and FeSn, at 1.7 and 2.6 times the measured."}, "notes": ["BoltzTraP2 interpolated the bands from 179 irreducible k-points. The sums over the Fermi surface are at 300 K, without spin–orbit coupling. The plasma frequency is Drude's, unscreened. All electrons are taken to have one mean free path λ, which isn't calculated. Correlations that make electrons heavier are left out."], "values": {"plasma_frequency_eV": 3.41, "rms_fermi_velocity_1e5_m_per_s": 4.26, "resistivity_times_mean_free_path_1e-16_ohm_m2": 19.5, "lowest_plasma_frequency_eV": 2.09, "highest_plasma_frequency_eV": 4.77, "resistivity_times_mean_free_path_along_best_axis_1e-16_ohm_m2": 10.7, "resistivity_times_mean_free_path_along_worst_axis_1e-16_ohm_m2": 45.5}, "structure": {"cell": {"a": 4.013, "b": 25.284, "c": 4.167}, "sites": [["Ca", "4c", 0, 0.0771, 0.25], ["Sc", "4c", 0, 0.7933, 0.25], ["Ga", "4c", 0, 0.3755, 0.25], ["Ga", "4c", 0, 0.4749, 0.25], ["Ga", "4c", 0, 0.6821, 0.25]], "relaxed_in": "r²SCAN", "starting_structure": "a calculated one from the Alexandria database"}, "ground_state": {"method": "r²SCAN", "program": "dft", "energy_above_hull_meV_per_atom": 55, "magnetic_order": "none"}, "notes_on_the_results": {"notes": ["The plasma frequency is 4.77 eV along a, 2.80 along c and 2.09 along b, with a root mean square of 3.41. On their own k-mesh, these sums have 0.52 states per eV and atom at the Fermi level.", "The resistivity times λ is 10.7 × 10⁻¹⁶ Ω m² along a, 26.2 along c and 45.5 along b, with a harmonic mean of 19.5."]}, "run_times": {"this_property": ["r²SCAN single point with band energies, 3 runs (10 atoms, 200 k-points): from 11 s (bands at 96 k-points) to 20 s (bands at 320 k-points) on 16 vCPUs (AMD EPYC), summing to 45 s.", "BoltzTraP2, band interpolation and Boltzmann transport, 2 runs (10 atoms, 9 bands): 3 s (96 irreducible k-points) and 3 s (179 irreducible k-points) on 4 vCPUs (AMD EPYC).", "Together these used 12 vCPU-minutes."]}}